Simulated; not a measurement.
{"formula": "Cs7Cd3Br13", "space_group": "I4/mcm", "property": "dielectric response", "method": {"name": "r²SCAN perturbation theory for the field, and r²SCAN+rVV10 finite displacements for the vibrations, at 0 K", "program": "dft", "known_error": "In our tests against measurements, in r²SCAN, electronic permittivities of main-group and closed-shell compounds were typically 4% too high (65 crystals), and static ones under 20 were 4% off (85, mostly measured at room temperature)."}, "notes": ["The indices and the reflectance, at normal incidence, hold well below the gap and above the vibrations, and the polarisability is by Clausius and Mossotti's relation. A single permittivity is a mean over directions, and the single index and the reflectance follow from the mean electronic permittivity. The principal indices are listed lowest first, and the birefringence is their spread.", "Tensors have x along a and y in the plane of a and b, and a Born tensor is that of the atom at its site's listed position, with a row for each direction of the field. An element's sites are numbered in the structure's order.", "The listed frequencies are harmonic, at Γ and transverse, with each degenerate set given once. Stability away from Γ wasn't calculated.", "The remaining notes are on the crystal's structure and ground state.", "The gap of a halide in r²SCAN+rVV10 is typically 25 to 35% too narrow, by our tests."], "caution": "Some of these results are doubtful; see the notes after them.", "structure": {"cell": {"a": 17.774, "c": 11.175}, "sites": [["Cs", "4b", 0, 0.5, 0.25], ["Cs", "8h", 0.2129, 0.7129, 0], ["Cs", "16j", 0.202, 0, 0.25], ["Cd", "4c", 0, 0, 0], ["Cd", "8h", 0.3727, 0.8727, 0], ["Br", "4a", 0, 0, 0.25], ["Br", "16k", 0.0151, 0.6586, 0], ["Br", "16k", 0.1121, 0.8898, 0], ["Br", "16l", 0.1744, 0.6744, 0.2955]], "relaxed_in": "r²SCAN+rVV10", "starting_structure": "a calculated one from the Materials Project"}, "values": {"static_permittivity": 6.89, "electronic_permittivity": 2.97, "ionic_permittivity": 3.92, "refractive_index": 1.72, "principal_refractive_indices": [1.713, 1.713, 1.741], "birefringence": 0.028, "reflectance_below_the_gap": 0.07, "electronic_polarisability_Å3_per_formula_unit": 83.4, "static_permittivity_tensor": [[6.87, 0, 0], [0, 6.87, 0], [0, 0, 6.93]], "electronic_permittivity_tensor": [[2.93, 0, 0], [0, 2.93, 0], [0, 0, 3.03]], "born_charges_e": [{"site": "Cs1", "mean": 1.3, "tensor": [[1.24, 0, 0], [0, 1.24, 0], [0, 0, 1.42]]}, {"site": "Cs2", "mean": 1.36, "tensor": [[1.39, 0.02, 0], [0.02, 1.39, 0], [0, 0, 1.3]]}, {"site": "Cs3", "mean": 1.26, "tensor": [[1.41, 0, 0], [0, 1.02, 0.1], [0, 0.08, 1.36]]}, {"site": "Cd1", "mean": 2.48, "tensor": [[2.33, 0.04, 0], [-0.04, 2.33, 0], [0, 0, 2.77]]}, {"site": "Cd2", "mean": 1.93, "tensor": [[1.87, -0.16, 0], [-0.16, 1.87, 0], [0, 0, 2.06]]}, {"site": "Br1", "mean": -1.3, "tensor": [[-0.88, 0, 0], [0, -0.88, 0], [0, 0, -2.15]]}, {"site": "Br2", "mean": -1.13, "tensor": [[-1.51, -0.26, 0], [-0.15, -0.94, 0], [0, 0, -0.95]]}, {"site": "Br3", "mean": -1.25, "tensor": [[-1.28, 0.32, 0], [0.35, -1.37, 0], [0, 0, -1.11]]}, {"site": "Br4", "mean": -1.14, "tensor": [[-0.97, -0.05, 0.22], [-0.05, -0.97, 0.22], [0.19, 0.19, -1.5]]}], "infrared_active_frequencies_cm-1": [27, 28, 28, 34, 35, 40, 43, 43, 46, 46, 52, 53, 58, 61, 62, 65, 68, 71, 73, 79, 80, 84, 89, 97, 133, 133, 149, 174, 177, 199, 205], "permittivity_that_each_adds": [0.46, 0.04, 0.1, 0.06, 0.0, 0.06, 0.0, 0.12, 0.15, 0.13, 0.0, 0.03, 0.19, 0.44, 0.1, 0.21, 0.08, 0.23, 0.68, 0.01, 0.02, 0.17, 0.02, 0.16, 0.18, 0.01, 0.06, 0.04, 0.02, 0.07, 0.08], "other_optical_frequencies_cm-1": [15, 20, 27, 28, 28, 29, 29, 32, 33, 35, 37, 37, 37, 38, 39, 40, 41, 43, 47, 47, 49, 50, 51, 52, 54, 54, 55, 56, 58, 59, 59, 60, 60, 61, 62, 62, 63, 67, 67, 68, 68, 70, 71, 72, 74, 74, 75, 77, 78, 84, 84, 87, 87, 89, 91, 93, 94, 97, 123, 131, 156, 179, 179, 181, 190, 190, 190, 205, 210], "highest_polar_longitudinal_frequency_cm-1": 215}, "ground_state": {"method": "r²SCAN+rVV10", "program": "dft", "energy_above_hull_meV_per_atom": 9, "magnetic_order": "none"}, "notes_on_the_results": {"notes": ["Of the 3.92 that the ions add to the mean permittivity, 0.68 comes from the vibration at 73 cm⁻¹ (kinetic energy 56% Br, 29% Cd and 15% Cs), 0.46 from that at 27 cm⁻¹ (70% Cs and 25% Br) and 0.44 from that at 61 cm⁻¹ (50% Br and 41% Cs). The polar vibrations' mean frequency, weighted by what each adds and taken over inverse squares, is 49 cm⁻¹.", "The lowest optical vibration's kinetic energy is 47% Br and 44% Cs, and the highest one's 56% Br and 44% Cd.", "The lowest frequency is too near zero to tell whether the crystal would distort, since for such a vibration a real one under 20 cm⁻¹ can't be told from an imaginary one.", "The structure's symmetry forbids piezoelectricity."]}, "run_times": {"this_property": ["r²SCAN+rVV10 finite-difference Γ-point phonons with their ground state (46 atoms, 2×2×2 k-mesh): 6.9 min on 16 vCPUs (Intel Xeon).", "r²SCAN DFPT permittivity and Born charges with their ground state (46 atoms, 2×2×2 k-mesh, further k-points of its own for the field's response): 49 s on 16 vCPUs (AMD EPYC).", "Together these used 2.1 vCPU-hours."]}}